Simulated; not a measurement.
{"formula": "Mg2Rh2P", "space_group": "P4/mbm", "property": "orbital make-up of the electronic states", "method": {"name": "r²SCAN, with Löwdin's projections of the states", "program": "our DFT code", "known_error": "In our tests on 61 crystals, our DFT code and VASP agreed within 0.05 eV on a centre and 1 point on a share nine times in ten, but another choice of orbitals often changes a share by 10 to 60% of itself, and typically moves a centre by 0.1 eV, or by 0.3 for an early metal's d and 0.7 for a metal's p."}, "notes": ["Our DFT code projects the states on free atoms' orbitals, made orthogonal by Löwdin's method, and our own script averages over energy, so counts and shares are approximate.", "A shell's centre is the mean energy of the middle 80% of its filled states, over all its element's atoms, and its marks are the means around their 10% and 90% points. Its count includes its share of the bonds, so a formally empty shell has one too.", "Energies are from the Fermi level, and states are counted down to −12 eV, or −17 for P 3p. A shell may have gaps between its marks, so its centre is a mean and needn't be a level. Weight in a distant band can pull a mark far out, and the centre too.", "Densities of states are of both spins, and are converged to about 5%, except beside narrow peaks and in dips. Those at the Fermi level are averaged over about 0.1 eV, so beside a steep edge they take in its tail.", "The rest of the states lies in shells that aren't named, such as most elements' outer s, or in no orbital, as between the atoms. Most metals' empty p shells aren't projected on, so their neighbours' counts and shares take in part of that weight."], "structure": {"cell": {"a": 6.053, "c": 4.291}, "sites": [["Mg", "4g", 0.1625, 0.6625, 0], ["Rh", "4h", 0.3412, 0.8412, 0.5], ["P", "2b", 0, 0, 0.5]], "relaxed_in": "r²SCAN", "starting_structure": "a calculated one from the Alexandria database"}, "values": {"filled_shells": {"Rh 4d": {"electrons_per_atom": 8.6, "centre_eV": -3.21, "lower_mark_eV": -5.4, "upper_mark_eV": -1.4}, "P 3p": {"electrons_per_atom": 3.7, "centre_eV": -5.28, "lower_mark_eV": -7.0, "upper_mark_eV": -1.4}}, "states_at_the_fermi_level_per_eV_per_atom": 0.4, "mean_states_per_eV_per_atom_in_ranges_from_the_fermi_level": {"−1.5 to 0 eV": 0.35, "−0.3 to 0 eV": 0.45, "0 to 0.3 eV": 0.39, "0 to 1.5 eV": 0.38}, "shares_at_the_fermi_level_percent": {"Rh 4d": 50, "P 3p": 22, "the rest": 28}, "states_at_the_fermi_level_per_eV_per_atom_of_its_element": {"Rh 4d": 0.51, "P 3p": 0.45}}, "ground_state": {"method": "r²SCAN", "program": "our DFT code", "energy_above_hull_meV_per_atom": 67, "magnetic_order": "none"}, "notes_on_the_results": {"notes": ["Within 1.5 eV of the Fermi level the density of states, per eV and atom and averaged over about 0.1 eV, is highest (0.54) at −0.40 eV. Within 1.5 eV of the Fermi level it is lowest (0.19) at −1.30 eV."]}, "run_times": {"this_property": ["Our DFT code, r²SCAN single point with density of states (10 atoms, 288 k-points, 1,815-point k-mesh for the density of states): 14 s on 16 vCPUs (AMD EPYC)."]}}